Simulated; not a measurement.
{"formula": "Zr6CoAl2", "space_group": "P-62m", "property": "electron–phonon coupling and superconductivity", "method": {"name": "An attempt at harmonic phonons and their coupling to the electrons by linear response in r²SCAN, without spin–orbit coupling, and then at the isotropic Eliashberg equations, with an assumed μ* of 0.13, the conventional value (arXiv:cond-mat/9604124), which we take at the phonons' root mean square energy", "program": "dft", "known_error": "In our tests on 39 superconductors it gave 0.3 to 5.5 times the measured transition temperature, and typically 1.3 times, on 20 its λ was typically 1.5 times the value inferred from experiment, and a few metals that hardly superconduct, or don't, got transitions of up to 12 K."}, "notes": ["The DFT code relaxed the crystal again in r²SCAN, where its volume is the same. Linear response gave its harmonic phonons and their coupling to the electrons, on a mesh that stands for a supercell 16 Å wide. The electrons' smearing of 0.4 eV, with which the phonons were calculated, can hide a weak charge-density wave. For the sums over the Fermi surface, the phonons and their coupling were interpolated onto a much denser mesh.", "The remaining notes are on the crystal's structure and ground state.", "r²SCAN puts the magnetic metals Cr, Fe and Co too low in energy beside many of their compounds, so one that has been made can seem unstable, most of all where that element is among its competing phases."], "caution": "Some of these results are doubtful; see the notes after them.", "structure": {"cell": {"a": 7.927, "c": 3.337}, "sites": [["Zr", "3f", 0.4018, 0, 0], ["Zr", "3g", 0.7519, 0, 0.5], ["Co", "1a", 0, 0, 0], ["Al", "2d", "1/3", "2/3", 0.5]], "relaxed_in": "r²SCAN", "starting_structure": "a calculated one from the Materials Project"}, "values": {"electron_phonon_coupling_lambda": null, "superconducting_temperature_K": null}, "ground_state": {"method": "r²SCAN", "program": "dft", "energy_above_hull_meV_per_atom": 9, "magnetic_order": "ferromagnetic", "kind_of_order_is_decided_in_this_method": false}, "notes_on_the_results": {"notes": ["No value is given. The ground state has moments, which a run in PBEsol didn't keep, and this calculation is of the crystal without them.", "The run's numbers follow all the same. They may be far off.", "Coupling: λ = 1.32, with 1.31 states per eV per atom at r²SCAN's Fermi level. The density of states is averaged over much less than 0.1 eV, and a mean over that range differs from it. The phonons that couple have a logarithmic mean of 10.6 meV and a root mean square of 14.2 meV, so λ⟨ω²⟩ = 267 meV². That product goes inversely as the mass of the atoms that move, so it weighs light atoms most, and compares the strength of scattering only between crystals of like masses. The highest phonon is 38.4 meV.", "Phonons under 10.9 meV give half of λ. By wavevector, the 22% of the zone that couples most strongly gives half. The three lowest of the 27 branches give 50%. By the atoms that move, Zr gives 1.09, Co gives 0.11 and Al gives 0.13.", "Transition: the isotropic Eliashberg equations give 11.4 K with an assumed repulsion of μ* = 0.13 at the phonons' root mean square energy, 13.1 K with 0.10 and 9.7 K with 0.16. McMillan's formula gives 11.1 K, and Allen and Dynes's 12.1 K.", "The anisotropic equations, which let the gap vary over the Fermi surface as it can in a clean crystal, and follow the density of states away from the Fermi level, give 12.6 K. At a quarter of that temperature, the middle 90% of the states at the Fermi level have gaps of 1.25 to 2.88 meV, a spread of 76% of their mean.", "The coupling makes the electrons 1 + λ = 2.32 times as heavy, and with that their heat capacity over the temperature is γ = 64.47 mJ/(mol K²) per formula unit. The bands alone give a plasma energy of E = 3.8 eV and a Fermi speed of v = 0.29 × 10⁶ m/s, in the mean over directions. Without defects, the London penetration depth is then ħc√(1 + λ)/E = 80 nm. Mitrović's fit gives a superconducting gap of Δ = 2.04 meV for the isotropic transition, and so a coherence length of ħv/(πΔ(1 + λ)) = 12.8 nm.", "With an eighth of the points on the mesh for the Fermi surface, λ comes out 2% lower, and the transition 0.2 K lower. The full mesh's density of states is within 3% of the converged one. There were 2 runs, in which the phonons' mesh, the k-points and the Fermi surface's mesh stood for supercells of the following widths. At 13, 27 and 80 Å, the softest phonons depended much on their interpolation, and λ was 1.30. The run at 16, 32 and 95 Å gave this result.", "Its λ is over 1.3, and one so large is often overstated. In our test, three compounds with one got about two to four times the λ that measurements give. The Fermi level lies on a narrow peak, where the density of states is 26% above its mean over about 0.2 eV either way. The smeared phonons don't feel that peak, and scattering would wash it out, so λ may be too high. Spin fluctuations are left out, and if they are strong here they would lower the transition, or remove it.", "The remaining notes are on the crystal's structure and ground state.", "The magnetic order is undecided, since the lowest states are too close to rank with confidence. DFT often gives a metal weak moments that the real one lacks, so this one's may not be real."]}, "run_times": {"this_property": ["r²SCAN single point, 2 runs (9 atoms): 7 s (63 k-points) and 31 s (735 k-points) on 4 vCPUs (Intel Xeon).", "r²SCAN relaxation (9 atoms, 275 k-points, 2 steps): 8 s on 4 vCPUs (AMD EPYC 9R45).", "r²SCAN DFPT electron–phonon coupling with its ground state, Boltzmann resistivity and Eliashberg equations, 2 runs (9 atoms): 9.6 min (128 k-points, 16-point q-mesh, 3,456-point fine k- and q-mesh) and 11 min (160 k-points, 20-point q-mesh, 4,320-point fine k- and q-mesh) on 60 vCPUs (Intel Xeon).", "Together these used 21 vCPU-hours."]}}